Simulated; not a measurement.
{"formula": "MgSeO4", "space_group": "Pnma", "property": "effective masses", "method": {"name": "r²SCAN without spin–orbit coupling or phonons, as the bare bands' conductivity masses, averaged over each edge's carriers at 300 K", "program": "The DFT code and BoltzTraP2 26.3.1", "known_error": "In our tests against HSE06 with spin–orbit coupling, r²SCAN's mean masses were 8% off for the electrons of 12 semiconductors and 13% off for the holes of nine, which were mostly too light."}, "notes": ["A carrier's mass is the harmonic mean over directions.", "The distance to the next band is the least at one k-point, among the states within 0.1 eV of the edge.", "Coordinates of k are in the reciprocal axes of the conventional cell.", "The remaining notes are on the crystal's structure and ground state.", "The gap in r²SCAN is typically 20 to 30% too narrow, by our tests."], "structure": {"cell": {"a": 9.035, "b": 6.712, "c": 4.918}, "sites": [["Mg", "4a", 0, 0, 0], ["Se", "4c", 0.1808, 0.25, 0.4756], ["O", "4c", 0.1219, 0.25, 0.7941], ["O", "4c", 0.3644, 0.25, 0.4444], ["O", "8d", 0.1247, 0.0467, 0.3281]], "relaxed_in": "r²SCAN", "starting_structure": "a calculated one from the Materials Project"}, "values": {"electron_mass_mₑ": 0.56, "electron_masses_by_direction_mₑ": {"along a": 0.47, "along c": 0.57, "along b": 0.68}, "electron_density_of_states_mass_mₑ": 0.55, "effective_density_of_conduction_states_at_300_K_per_cm3": 1e+19, "conduction_bottom_at": "Γ", "distance_to_the_next_conduction_band_eV": 1.14, "hole_mass_mₑ": 2.7, "hole_masses_by_direction_mₑ": {"along a": 1.9, "along c": 2.2, "along b": 7.5}, "hole_density_of_states_mass_mₑ": 4.5, "effective_density_of_valence_states_at_300_K_per_cm3": 2.4e+20, "valence_top_at": "near k = (0, 0.42, 0)", "distance_to_the_next_valence_band_eV": 0.0}, "ground_state": {"method": "r²SCAN", "program": "dft", "energy_above_hull_meV_per_atom": 0, "magnetic_order": "none"}, "run_times": {"this_property": ["r²SCAN single point with band energies, 5 runs (24 atoms, 36 k-points): from 9 s (bands at 42 k-points) to 17 s (bands at 320 k-points) on 16 vCPUs (AMD EPYC), summing to 70 s.", "r²SCAN single point with band energies (24 atoms, 36 k-points, bands at 9 k-points): 8 s on 4 vCPUs (AMD EPYC).", "BoltzTraP2, band interpolation and Boltzmann transport (24 atoms, 9 bands, 423 irreducible k-points): 12 s on 4 vCPUs (AMD EPYC).", "Together these used 20 vCPU-minutes."]}}